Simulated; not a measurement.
{"formula": "NH4NaMnP2O7·3H2O", "space_group": "Cc", "property": "band gap", "method": {"name": "HSE06, without phonons or spin–orbit coupling", "program": "dft", "known_error": "We have no test on such salts of divalent manganese, and in our tests on ten ionic halides without moments, to which it gave 4 to 6 eV, HSE06 was 1.1 to 2.6 eV narrower than the measured band gap."}, "notes": ["Excitations within a partly filled d shell can absorb light far below this gap.", "Coordinates of k are in the reciprocal axes of the conventional cell.", "The remaining notes are on the crystal's structure and ground state.", "r²SCAN+U can choose the wrong magnetic order, or give one to a crystal that really has none."], "structure": {"cell": {"a": 10.067, "b": 16.268, "c": 5.575, "beta": 103.93}, "sites": [["Na", "4a", 0.0053, 0.0606, 0.0015], ["Mn", "4a", 0.0378, 0.2569, 0.7725], ["P", "4a", 0.3312, 0.3727, 0.9028], ["P", "4a", 0.3508, 0.2123, 0.6939], ["O", "4a", 0.1506, 0.1811, 0.0989], ["O", "4a", 0.1553, 0.0375, 0.7353], ["O", "4a", 0.1764, 0.3605, 0.8579], ["O", "4a", 0.1958, 0.2023, 0.5991], ["O", "4a", 0.3646, 0.4559, 0.8134], ["O", "4a", 0.3819, 0.3096, 0.7132], ["O", "4a", 0.405, 0.038, 0.2492], ["O", "4a", 0.403, 0.177, 0.9538], ["O", "4a", 0.4085, 0.3488, 0.1619], ["O", "4a", 0.4285, 0.1806, 0.5111], ["N", "4a", 0.1418, 0.4356, 0.3189], ["H", "4a", 0.0552, 0.4724, 0.2898], ["H", "4a", 0.1476, 0.4018, 0.4763], ["H", "4a", 0.1355, 0.3971, 0.1696], ["H", "4a", 0.1581, 0.0915, 0.6617], ["H", "4a", 0.1591, 0.1949, 0.2738], ["H", "4a", 0.2441, 0.1757, 0.08], ["H", "4a", 0.2279, 0.4728, 0.3381], ["H", "4a", 0.2429, 0.0119, 0.7349], ["H", "4a", 0.3958, 0.0691, 0.0966], ["H", "4a", 0.4133, 0.0831, 0.3698]], "relaxed_in": "r²SCAN+U (U = 1.7 eV on Mn)", "starting_structure": "a measured one from the Crystallography Open Database"}, "values": {"band_gap_eV": 5.26, "gap_type": "indirect", "valence_top_at": "zone-boundary point k = (0, 1, 0.5)", "conduction_bottom_at": "Γ", "least_direct_gap_eV": 5.36, "least_direct_gap_at": "Γ", "sizes_of_the_largest_moments_within_atomic_spheres_μB": {"Mn": 4.29}}, "ground_state": {"method": "r²SCAN+U", "program": "dft", "energy_above_hull_meV_per_atom": 0, "band_gap_eV": 4.19, "magnetic_order": "antiferromagnetic"}, "run_times": {"this_property": ["HSE06 single point with band energies (50 atoms, 16 k-points, bands at 2 k-points, spin-polarised): 1.8 min on 16 vCPUs (AMD EPYC)."]}}